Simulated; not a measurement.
{"material": "amorphous Y₀.₇Zr₀.₃O₁.₆₅ on 4H-SiC", "family": "amorphous insulators on GaN and silicon carbide", "design": {"channel": "4H-SiC", "host": "Y", "guest": "Zr", "share": 0.3, "nitrogen": 0}, "what": "one cell of amorphous Y₀.₇Zr₀.₃O₁.₆₅", "formula": "Y26Zr11O61", "method": "Quenched from the melt with the learned potential PET-MAD, which also gave the vibrations, and relaxed with its cell in r²SCAN (our DFT code). The gap with vibrations is from one snapshot, so its difference from the gap at rest is noisy. A gap is at Γ. It passes over one filled level for every 20 anions, and up to as many empty ones that are spread over fewer than ten atoms. The optical permittivity is from r²SCAN in VASP.", "check_against_measurements": {"summary": "Barriers for holes were compared with 18 photoemission values from three groups, mostly of simple oxides on GaN. A change of insulator within one group's values was 0.63 eV off, against 1.03 eV for predicting no change, but among the metal oxides alone it was hardly better than predicting no change. Barriers for electrons failed the same check (1.6 eV off, no better than no change), and oxynitrides, the interface's own dipole and the other properties are unchecked.", "properties": {"barrier for holes": {"bar": "missed, with an error in a change of 0.63 eV, where 0.5 was allowed and predicting no change gives 1.03", "least_change_taken_as_resolved": "0.65 eV"}}, "failed": {"barrier for electrons": "an error in a change of 1.63 eV, against a bar of 0.50 and 1.60 for predicting no change"}}, "known_limit": "Against 12 measured cases on GaN and SiC, ten of this method's conduction edges were within about 0.8 eV, as often high as low. MgO's was about 3 eV too low, and that of an oxide of Al and Ti 1.5 eV too high. So a change in the barrier for electrons between insulators was no better than predicting none.", "caveats": ["By our own rule, a cell is partly crystallised if its cations' strongest Bragg peak is over half a perfect crystal's. Glassy ones have 0.15 to 0.4 of it, and some lie between.", "The hybrid's gaps of these glasses can miss those of real films by about 2 eV either way. Silica's is 9.9 eV against a measured 8.9 (Afanas'ev and Stesmans, 2000), and MgO's barriers on GaN are 2.3 eV for holes and 0.1 for electrons, against a measured 1.2 and 2.8 (Supardan and colleagues, 2019)."], "quench_ps": 13.8, "partly_crystallised": false, "density_g_cm3": 5.085, "optical_permittivity_zz": 4.004, "gap_ev": {"r2scan": 4.462, "hse06": 5.513, "dielectric_dependent_pbe0": 6.264, "dielectric_dependent_pbe0_with_vibrations": 6.125}, "cations": {"Y": {"anions_around": 6.5, "median_bond_angstrom": 2.3}, "Zr": {"anions_around": 5.818, "median_bond_angstrom": 2.106}}, "largest_force_left_ev_angstrom": 0.038, "structure_from_learned_potential": {"lattice_angstrom": [[11.224, 0.0, 0.0], [0.0, 11.224, 0.0], [0.0, 0.0, 11.224]], "sites_fractional": [["Y", 0.4848, 0.1455, 0.5276], ["Y", 0.6028, 0.6879, 0.0372], ["Y", 0.7712, 0.9236, 0.0923], ["Zr", 0.2346, 0.1774, 0.0816], ["Zr", 0.7134, 0.9679, 0.5034], ["O", 0.0751, 0.01, 0.5161], ["O", 0.3211, 0.0475, 0.6006], ["Y", 0.8068, 0.8384, 0.8084], ["O", 0.0909, 0.0942, 0.7954], ["O", 0.2783, 0.8715, 0.8475], ["O", 0.4885, 0.5662, 0.5986], ["O", 0.3439, 0.7331, 0.0943], ["O", 0.6639, 0.7303, 0.7156], ["Y", 0.3267, 0.5552, 0.1858], ["O", 0.3656, 0.1131, 0.3719], ["O", 0.1187, 0.7761, 0.9994], ["O", 0.4326, 0.4547, 0.8043], ["O", 0.1772, 0.4652, 0.277], ["Zr", 0.2912, 0.7001, 0.9203], ["O", 0.8979, 0.3031, 0.312], ["Zr", 0.4084, 0.3912, 0.9735], ["O", 0.1424, 0.5469, 0.561], ["Y", 0.9646, 0.6867, 0.1056], ["O", 0.6574, 0.3565, 0.2751], ["Y", 0.0336, 0.3742, 0.5931], ["O", 0.9435, 0.5443, 0.2433], ["Y", 0.8533, 0.5407, 0.8626], ["Y", 0.7981, 0.6476, 0.568], ["O", 0.45, 0.0863, 0.8139], ["O", 0.6341, 0.0741, 0.1274], ["O", 0.0754, 0.2749, 0.0049], ["O", 0.5581, 0.2969, 0.9973], ["O", 0.9175, 0.6692, 0.7311], ["O", 0.6864, 0.5691, 0.4224], ["O", 0.9967, 0.5205, 0.9979], ["Zr", 0.6658, 0.4157, 0.0884], ["Y", 0.547, 0.4359, 0.4586], ["O", 0.4695, 0.7036, 0.8678], ["O", 0.9124, 0.9589, 0.9296], ["O", 0.7074, 0.8021, 0.4568], ["Y", 0.4877, 0.004, 0.2441], ["O", 0.3459, 0.0386, 0.1197], ["O", 0.9067, 0.492, 0.4797], ["O", 0.4935, 0.517, 0.0816], ["Y", 0.2191, 0.8774, 0.1567], ["Y", 0.1236, 0.4184, 0.8822], ["Y", 0.2735, 0.1595, 0.754], ["Y", 0.7487, 0.1718, 0.2643], ["O", 0.6297, 0.2783, 0.5572], ["O", 0.8543, 0.0329, 0.3947], ["Y", 0.0217, 0.1494, 0.3701], ["O", 0.598, 0.8208, 0.1853], ["O", 0.2655, 0.5199, 0.9891], ["O", 0.8782, 0.824, 0.21], ["O", 0.9744, 0.7312, 0.4995], ["O", 0.6377, 0.9178, 0.9041], ["Y", 0.3135, 0.483, 0.6416], ["Y", 0.7667, 0.2946, 0.6922], ["Zr", 0.2638, 0.9525, 0.458], ["O", 0.823, 0.3317, 0.074], ["O", 0.1073, 0.7364, 0.2552], ["O", 0.1299, 0.0274, 0.0377], ["O", 0.2911, 0.2591, 0.9244], ["O", 0.724, 0.4916, 0.694], ["Y", 0.2767, 0.2981, 0.3471], ["Zr", 0.0944, 0.7168, 0.649], ["Y", 0.9184, 0.1613, 0.9732], ["Zr", 0.0992, 0.9256, 0.8947], ["O", 0.4435, 0.5628, 0.3381], ["O", 0.9475, 0.3921, 0.7753], ["O", 0.396, 0.8632, 0.358], ["O", 0.8219, 0.9642, 0.6509], ["O", 0.6658, 0.5246, 0.9248], ["O", 0.7167, 0.5673, 0.172], ["O", 0.0329, 0.8717, 0.7315], ["O", 0.7609, 0.181, 0.8489], ["O", 0.2131, 0.8018, 0.5466], ["Y", 0.5974, 0.1167, 0.9344], ["Y", 0.074, 0.5906, 0.3833], ["Y", 0.556, 0.7216, 0.35], ["Zr", 0.5733, 0.5756, 0.757], ["O", 0.9182, 0.2065, 0.5997], ["O", 0.3388, 0.3248, 0.1472], ["O", 0.13, 0.2696, 0.4662], ["O", 0.5694, 0.9825, 0.6103], ["O", 0.1452, 0.9737, 0.3135], ["O", 0.6143, 0.0738, 0.3864], ["Y", 0.9799, 0.8698, 0.3616], ["Y", 0.017, 0.3775, 0.1608], ["O", 0.1338, 0.2193, 0.226], ["Y", 0.4856, 0.8993, 0.7702], ["O", 0.3844, 0.3393, 0.5109], ["Zr", 0.8027, 0.4701, 0.3248], ["Zr", 0.9821, 0.0459, 0.6551], ["O", 0.1987, 0.6217, 0.7758], ["O", 0.1966, 0.3414, 0.712], ["O", 0.8034, 0.7297, 0.9792], ["O", 0.875, 0.0872, 0.1438]]}, "structure_after_r2scan": {"lattice_angstrom": [[11.23, 0.335, 0.102], [0.335, 11.094, 0.233], [0.102, 0.233, 11.262]], "sites_fractional": [["Y", 0.4815, 0.1419, 0.5313], ["Y", 0.5846, 0.7193, 0.0266], ["Y", 0.7789, 0.9298, 0.0863], ["Zr", 0.2323, 0.1754, 0.0842], ["Zr", 0.7181, 0.9613, 0.4956], ["O", 0.0793, 0.0097, 0.5187], ["O", 0.3291, 0.0286, 0.6111], ["Y", 0.8085, 0.8301, 0.8087], ["O", 0.0787, 0.0964, 0.7917], ["O", 0.2729, 0.8822, 0.8427], ["O", 0.4886, 0.5573, 0.6028], ["O", 0.3605, 0.7426, 0.0798], ["O", 0.663, 0.7305, 0.7153], ["Y", 0.3149, 0.5768, 0.1923], ["O", 0.3623, 0.1069, 0.3803], ["O", 0.1273, 0.775, 0.0004], ["O", 0.4297, 0.4603, 0.8153], ["O", 0.1748, 0.4618, 0.2688], ["Zr", 0.2894, 0.7019, 0.9124], ["O", 0.8924, 0.3033, 0.3032], ["Zr", 0.4054, 0.39, 0.9881], ["O", 0.1387, 0.5385, 0.5665], ["Y", 0.9754, 0.689, 0.1013], ["O", 0.6575, 0.3592, 0.2763], ["Y", 0.0353, 0.367, 0.6082], ["O", 0.9352, 0.55, 0.244], ["Y", 0.8487, 0.5236, 0.88], ["Y", 0.7966, 0.6418, 0.5731], ["O", 0.4567, 0.0941, 0.8052], ["O", 0.6321, 0.0768, 0.1275], ["O", 0.0783, 0.2758, 0.0067], ["O", 0.5678, 0.3055, 0.0034], ["O", 0.9166, 0.6571, 0.7343], ["O", 0.6832, 0.5593, 0.4378], ["O", 0.0061, 0.5244, 0.9976], ["Zr", 0.6538, 0.4356, 0.0947], ["Y", 0.539, 0.4336, 0.4532], ["O", 0.4641, 0.7127, 0.8553], ["O", 0.9074, 0.9631, 0.9222], ["O", 0.7118, 0.7963, 0.4482], ["Y", 0.491, 0.0045, 0.2466], ["O", 0.3491, 0.0316, 0.1198], ["O", 0.9065, 0.4825, 0.4823], ["O", 0.4813, 0.5184, 0.0867], ["Y", 0.2263, 0.8797, 0.1528], ["Y", 0.1341, 0.421, 0.8846], ["Y", 0.2704, 0.1461, 0.7634], ["Y", 0.7467, 0.1704, 0.2587], ["O", 0.6237, 0.2725, 0.5567], ["O", 0.8597, 0.0326, 0.3873], ["Y", 0.0206, 0.1566, 0.3798], ["O", 0.6017, 0.8332, 0.1802], ["O", 0.2619, 0.5267, 0.9987], ["O", 0.9016, 0.8378, 0.2043], ["O", 0.9717, 0.7259, 0.4982], ["O", 0.6308, 0.9092, 0.91], ["Y", 0.3164, 0.4784, 0.6456], ["Y", 0.7583, 0.2914, 0.6827], ["Zr", 0.2721, 0.9447, 0.4613], ["O", 0.8229, 0.3712, 0.0498], ["O", 0.1307, 0.7207, 0.2544], ["O", 0.1343, 0.0268, 0.0333], ["O", 0.2953, 0.2588, 0.9271], ["O", 0.7261, 0.4861, 0.7088], ["Y", 0.2743, 0.2946, 0.3455], ["Zr", 0.0885, 0.7093, 0.647], ["Y", 0.9176, 0.1825, 0.9514], ["Zr", 0.0924, 0.9287, 0.8958], ["O", 0.4401, 0.5683, 0.3349], ["O", 0.9524, 0.3717, 0.7946], ["O", 0.4071, 0.858, 0.3633], ["O", 0.8244, 0.9556, 0.6426], ["O", 0.6572, 0.5494, 0.9336], ["O", 0.6908, 0.5829, 0.193], ["O", 0.0316, 0.8634, 0.7374], ["O", 0.7517, 0.1808, 0.8426], ["O", 0.2079, 0.7934, 0.5433], ["Y", 0.5927, 0.1202, 0.9349], ["Y", 0.0684, 0.5757, 0.3859], ["Y", 0.5715, 0.7116, 0.3362], ["Zr", 0.5689, 0.5765, 0.7599], ["O", 0.917, 0.2059, 0.5935], ["O", 0.3425, 0.3051, 0.1496], ["O", 0.1263, 0.2757, 0.4677], ["O", 0.5789, 0.9794, 0.6078], ["O", 0.1547, 0.9686, 0.315], ["O", 0.6143, 0.0759, 0.3839], ["Y", 0.9953, 0.8685, 0.3604], ["Y", 0.0122, 0.3801, 0.1562], ["O", 0.132, 0.2182, 0.2304], ["Y", 0.4854, 0.9036, 0.7614], ["O", 0.3803, 0.3375, 0.5065], ["Zr", 0.7983, 0.4713, 0.3275], ["Zr", 0.9784, 0.0384, 0.6543], ["O", 0.2027, 0.6185, 0.7746], ["O", 0.2033, 0.3336, 0.7155], ["O", 0.8126, 0.7321, 0.9859], ["O", 0.8656, 0.1059, 0.1195]]}, "run_times": ["r²SCAN and HSE06 on the channel's crystal in our DFT code (8 atoms): 8 s on 16 vCPUs (Intel Xeon).", "melt, quench and vibrations of the glass with PET-MAD, 6 runs (98 atoms): 1,967 to 2,085 s each on 4 vCPUs (AMD EPYC).", "r²SCAN relaxation of the glass in our DFT code, 6 runs (98 atoms): 103 to 769 s each on 16 vCPUs (AMD EPYC, Intel Xeon).", "levels of the glass in our DFT code, once with HSE06 and twice with dielectric-dependent PBE0, 6 runs (98 atoms): 238 to 758 s each on 16 vCPUs (AMD EPYC, Intel Xeon).", "melt and quench of the insulator on the channel with PET-MAD, 10 runs (270 atoms): 672 to 1,290 s each on 16 vCPUs (AMD EPYC, Intel Xeon).", "r²SCAN relaxation of the stack in our DFT code, 10 runs (366 atoms): 202 to 340 s each on 16 vCPUs (Intel Xeon)."]}